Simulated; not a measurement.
{"formula": "Rb2Sr2NpS6", "space_group": "C2/m", "property": "altermagnetism and spin splitting", "method": {"name": "r²SCAN+rVV10", "program": "dft", "known_error": "Its classing of a given order agreed with a second analysis for all 137 antiferromagnets in our tests, so it is as sure as the calculated order and structure."}, "notes": ["These values belong to the calculated collinear order, which may well not be the real one, and another order would have others.", "In the calculated order, spins are opposed in half of the Np–Np pairs at 7.18 Å and in all at 7.32 Å. The real crystal's pattern can be another.", "The values leave out spin–orbit coupling.", "The remaining notes are on the crystal's structure and ground state.", "A partly filled 5f shell has several states in r²SCAN, and a calculation can end in one that is up to 0.1 eV per atom above the lowest, with another gap and another ranking of the magnetic orders.", "The moments on neptunium are the spins alone, without the orbital moment, which opposes the spin and is usually as large or larger. The real moments on neptunium, and their order, may be quite different, or they may vanish.", "r²SCAN puts the filled 5f levels of neptunium too high and the empty ones too low, so the real gap may be much wider than r²SCAN's.", "r²SCAN+rVV10 can choose the wrong magnetic order, or give one to a crystal that really has none."], "values": {"is_altermagnet": false, "largest_spin_moment_within_a_sphere_μB": 1.68}, "structure": {"cell": {"a": 7.317, "b": 12.346, "c": 8.027, "beta": 108.35}, "sites": [["Rb", "4g", 0, 0.1771, 0], ["Sr", "4h", 0, 0.3357, 0.5], ["Np", "2c", 0, 0, 0.5], ["S", "4i", 0.2185, 0, 0.3061], ["S", "8j", 0.2126, 0.1469, 0.6933]], "relaxed_in": "r²SCAN+rVV10", "starting_structure": "a calculated one from the Alexandria database"}, "ground_state": {"method": "r²SCAN+rVV10", "program": "dft", "energy_above_hull_meV_per_atom": 99, "magnetic_order": "antiferromagnetic"}, "notes_on_the_results": {"notes": ["It isn't an altermagnet, since a translation takes one spin's atoms to the other's, which makes the two spins' bands the same at every k-point. None of the orders that were searched is one.", "The remaining notes are on the crystal's structure and ground state.", "The spins lie 7.2 Å or more apart and hardly couple, so they would be paramagnetic at all but the lowest temperatures."]}}